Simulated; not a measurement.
{"formula": "SrCu2Zn", "space_group": "R-3m", "property": "orbital make-up of the electronic states", "method": {"name": "r²SCAN, with Löwdin's projections of the states", "program": "our DFT code", "known_error": "In our tests on 61 crystals, our DFT code and VASP agreed within 0.05 eV on a centre and 1 point on a share nine times in ten, but another choice of orbitals often changes a share by 10 to 60% of itself, and typically moves a centre by 0.1 eV, or by 0.3 for an early metal's d and 0.7 for a metal's p."}, "notes": ["Our DFT code projects the states on free atoms' orbitals, made orthogonal by Löwdin's method, and our own script averages over energy, so counts and shares are approximate.", "A shell's centre is the mean energy of the middle 80% of its filled states, over all its element's atoms, and its marks are the means around their 10% and 90% points. Its count includes its share of the bonds, so a formally empty shell has one too.", "In our tests against measurement (in arXiv:1505.05245 and arXiv:2007.11150), r²SCAN put the d states of Zn and Cd 1.6 to 3.2 eV too high.", "Energies are from the Fermi level, and states are counted down to −12 eV, or −17 for Zn 3d. A shell may have gaps between its marks, so its centre is a mean and needn't be a level. Weight in a distant band can pull a mark far out, and the centre too.", "Densities of states are of both spins, and are converged to about 5%, except beside narrow peaks and in dips. Those at the Fermi level are averaged over about 0.1 eV, so beside a steep edge they take in its tail.", "The empty d shell of Sr is projected on for the shares, and not for the counts.", "The d shell of Sr is wide enough to take in part of the neighbours' states, so its weight at the Fermi level can be too high."], "caution": "Some of these results are doubtful; see the notes after them.", "structure": {"cell": {"a": 4.247, "c": 15.821}, "sites": [["Sr", "3a", 0, 0, 0], ["Cu", "6c", 0, 0, 0.1887], ["Zn", "3b", 0, 0, 0.5]], "relaxed_in": "r²SCAN", "starting_structure": "a calculated one from the Open Quantum Materials Database"}, "values": {"filled_shells": {"Cu 3d": {"electrons_per_atom": 9.8, "centre_eV": -3.15, "lower_mark_eV": -3.9, "upper_mark_eV": -2.4}, "Zn 3d": {"electrons_per_atom": 10.0, "centre_eV": -7.43, "lower_mark_eV": -7.6, "upper_mark_eV": -7.2}}, "states_at_the_fermi_level_per_eV_per_atom": 0.43, "mean_states_per_eV_per_atom_in_ranges_from_the_fermi_level": {"−1.5 to 0 eV": 0.37, "−0.3 to 0 eV": 0.39, "0 to 0.3 eV": 0.48, "0 to 1.5 eV": 0.54}, "shares_at_the_fermi_level_percent": {"Sr 4d": 31, "Cu 3d": 9, "Zn 3d": 1, "the rest": 59}, "states_at_the_fermi_level_per_eV_per_atom_of_its_element": {"Sr 4d": 0.54, "Cu 3d": 0.078, "Zn 3d": 0.009}}, "ground_state": {"method": "r²SCAN", "program": "our DFT code", "energy_above_hull_meV_per_atom": 0, "magnetic_order": "none"}, "notes_on_the_results": {"notes": ["Within 1.5 eV of the Fermi level the density of states, per eV and atom and averaged over about 0.1 eV, is highest (0.73) at +1.20 eV. Within 1.5 eV of the Fermi level it is lowest (0.33) at −1.35 eV.", "The rest of the states lies in shells that aren't named, such as most elements' outer s, or in no orbital, as between the atoms. At the Fermi level it is so large that the named shells are a poor description. Most metals' empty p shells aren't projected on, so their neighbours' counts and shares take in part of that weight."]}, "run_times": {"this_property": ["Our DFT code, r²SCAN single point with density of states, 2 runs (4 atoms, 10×10×10 k-mesh, 18×18×18 k-mesh for the density of states): 34 to 41 s each on 4 vCPUs (AMD EPYC).", "Of these, the runs added for the analysis of the shells (methods run: r²SCAN) used 2.7 vCPU-minutes.", "Of these, the runs added for the analysis of the Fermi level (methods run: r²SCAN) used 2.3 vCPU-minutes.", "A calculation may also rest on runs that weren't added for it."]}}